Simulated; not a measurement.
{"formula": "K2Ca(CO3)2", "space_group": "R-3m", "property": "relaxed structure and ground state", "method": {"name": "r²SCAN+D4", "program": "dft", "in_general": "The crystal is relaxed with density functional theory in a plane-wave PAW code, using r²SCAN+D4, with spin. That is r²SCAN, a meta-GGA functional, with the D4 correction for dispersion forces. DFT starts from a learned potential's guess (PET-MAD or PET-OMat) where that lies near the starting structure, and from the starting structure too where the guess goes far. A few collinear magnetic orders are tried wherever a moment survives, and the relaxation keeps the starting symmetry unless such an order lowers it. All this is at 0 K, for perfectly ordered crystals, without zero-point energy, spin–orbit coupling or a Hubbard U. D4 adds an attraction between pairs of atoms, whose strength goes by their elements, their numbers of neighbours and their estimated charges, and a term for triples. For many elements the pairs' strength can change abruptly with the number of neighbours, which put steps of up to 40 meV per atom in the energies of their measured crystals as we scaled the cells. Such steps turned up with Be, Na, Mg, K, Ca, Cr, Mn, Fe, Co, Ni, Rb, Sr, Tc, Ru, Pd, In, Sn, Cs, Ba, Eu, Re, Os, Tl and Pb, though seldom with some of them. Smaller ones, of up to about 7 meV per atom, also turned up with some of the other elements, most often Mo and W."}, "notes": ["The dispersion term of r²SCAN+D4 can change abruptly with an atom's number of neighbours. As we scaled measured crystals' cells, this put steps of up to 12 meV per atom in the energies of some with K, and of up to 25 meV per atom in the energies of some with Ca. We didn't check this crystal or its elements' references for such a step. One could make its cell and energy wrong."], "structure": {"cell": {"a": 5.372, "c": 17.88}, "sites": [["K", "6c", 0, 0, 0.2089], ["Ca", "3a", 0, 0, 0], ["C", "6c", 0, 0, 0.4127], ["O", "18h", 0.1384, 0.8616, 0.5869]], "relaxed_in": "r²SCAN+D4", "starting_structure": "a measured one from the Crystallography Open Database", "before_relaxation": {"space_group": "R-3m", "cell": {"a": 5.382, "c": 18.156}, "sites": [["K", "6c", 0, 0, 0.2093], ["Ca", "3a", 0, 0, 0], ["C", "6c", 0, 0, 0.4117], ["O", "18h", 0.1378, 0.8622, 0.5875]]}}, "values": {"volume_Å3_per_atom": 13.54, "density_g_per_cm3": 2.66, "formation_energy_eV_per_atom": -2.196, "band_gap_eV": 5.18, "least_direct_gap_eV": 5.18, "magnetic_order": "none"}, "measured": ["Measured at an unlisted temperature: a = 5.382 Å and c = 18.156 Å (Effenberger and Langhof, Acta Crystallographica C, 1984; COD 9016684). The relaxed volume is 1.9% smaller. In the measured cell, the relaxed fractional coordinates put every atom within 0.02 Å of its measured place."], "notes_on_the_results": {"notes": ["Relaxed K₂Ca(CO₃)₂: space group R-3m, 11 atoms in the primitive cell, 13.54 Å³ per atom, 2.66 g/cm³", "Neighbours: K has 9 O (6 at 2.81 and 3 at 2.94 Å), 4 C (3 at 3.20 and 1 at 3.64 Å) and 3 K at 3.45 Å [3 more C at 3.87 Å]. Ca has 6 O at 2.31 Å [CaO₆ octahedron, angles 86 to 94°]. C has 3 O at 1.29 Å and 4 K (3 at 3.20 and 1 at 3.64 Å). O has 1 C at 1.29 Å, 1 Ca at 2.31 Å and 3 K (2 at 2.81 and 1 at 2.94 Å). The shortest K–Ca distance is 3.74 Å.", "Formation energy: −2.196 eV per atom, from bcc K (space group Im-3m), fcc Ca (space group Fm-3m), graphite (space group P6_3/mmc) and O₂ molecules.", "Magnetism: no moments survive from a start with parallel spins.", "Band gap (r²SCAN+D4): 5.18 eV, direct, at Γ."]}, "run_times": {"this_calculation": ["r²SCAN+D4 single point, 2 runs (11 atoms): 5 s (108 k-points, spin-polarised) and 5 s (245 k-points) on 4 vCPUs (AMD EPYC).", "r²SCAN+D4 relaxation (11 atoms, 108 k-points, 7 steps): 6 s on 4 vCPUs (AMD EPYC).", "r²SCAN+D4 single point with band energies, 2 runs (11 atoms, 108 k-points): 4 s (bands at 13 k-points) and 6 s (bands at 60 k-points) on 4 vCPUs (AMD EPYC).", "Together these used 1.7 vCPU-minutes."]}}